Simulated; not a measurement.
{"material": "amorphous C₅₀Si₃₃N₁₇ at 2.460 g/cm³", "nominal_atomic_percent": {"C": 50.0, "N": 17.0, "Si": 33.0}, "how_its_cells_were_made": "Learned potentials (NEPs) cooled 6 melts of about 100 atoms (starting temperature 3700 to 4200 K) at 8.2 to 33 K/ps, at the stated density. Of several coolings of each, the amorphous one of lowest energy was annealed by the learned potential PET-MAD. The amorphous ones were 6 from NEP89. VASP, in r²SCAN+rVV10 without spin, then relaxed each glass's atoms at 0 K. Springs hindered gas molecules from forming while it was hot. The density is an input. So fast a quench leaves far more dangling bonds than a real film has, and the composition may really crystallise or unmix.", "cell": "Number 2 of 6. One cell's values scatter about the glass's.", "atoms_in_the_cell": {"C": 52, "N": 18, "Si": 34}, "structure": {"method": "A learned potential's quench, last relaxed in r²SCAN+rVV10 by our DFT code.", "cubic_cell_side_angstrom": 10.733, "positions_angstrom": {"C": [[5.44, 8.86, 3.81], [1.03, 1.53, 3.96], [5.1, 2.7, 10.08], [5.15, 8.83, 6.36], [3.35, 4.13, 8.29], [6.19, 3.2, 9.13], [9.13, 0.19, 10.31], [9.31, 10.12, 4.03], [1.31, 1.44, 2.41], [2.75, 7.68, 9.03], [2.15, 0.6, 3.42], [3.83, 0.3, 6.66], [4.5, 9.83, 3.19], [8.17, 9.49, 4.42], [0.02, 7.76, 3.42], [5.7, 3.25, 7.75], [9.94, 9.95, 2.74], [10.37, 9.67, 8.77], [3.13, 4.61, 1.32], [2.0, 2.56, 0.13], [2.88, 0.6, 7.89], [10.39, 5.87, 6.98], [2.76, 3.82, 3.67], [0.46, 6.57, 0.17], [6.33, 8.98, 7.18], [7.19, 3.95, 3.86], [0.25, 8.8, 9.71], [10.13, 6.06, 0.56], [2.47, 8.62, 1.49], [4.43, 3.99, 7.46], [8.07, 5.62, 9.31], [10.09, 0.91, 0.21], [7.23, 6.65, 2.94], [0.28, 6.96, 4.42], [9.29, 10.59, 8.88], [8.27, 0.18, 7.75], [0.58, 5.73, 7.94], [3.98, 4.01, 4.27], [9.25, 2.76, 8.15], [6.33, 2.49, 6.76], [3.68, 8.32, 0.92], [3.48, 5.37, 0.37], [4.45, 1.17, 5.56], [7.94, 6.74, 8.56], [5.49, 2.07, 5.6], [1.96, 2.56, 1.59], [10.56, 2.37, 8.44], [10.52, 8.67, 2.43], [7.48, 5.6, 2.0], [4.1, 9.7, 6.74], [2.62, 3.64, 2.21], [7.36, 4.22, 2.38]], "N": [[6.82, 9.58, 9.76], [9.18, 2.14, 2.6], [5.5, 7.05, 9.7], [1.49, 3.13, 6.37], [8.97, 1.87, 5.34], [9.31, 8.48, 6.6], [8.32, 5.97, 5.55], [10.31, 4.06, 4.36], [5.37, 6.15, 5.26], [1.43, 8.44, 6.78], [0.33, 0.27, 6.38], [8.69, 3.68, 0.14], [6.77, 9.42, 1.6], [5.04, 1.93, 2.69], [4.6, 0.28, 0.36], [7.12, 1.37, 0.86], [2.97, 8.01, 4.5], [2.61, 5.78, 6.1]], "Si": [[8.89, 3.03, 4.08], [6.95, 5.74, 4.53], [4.05, 0.82, 3.69], [1.83, 7.26, 5.51], [0.01, 9.37, 7.0], [1.18, 1.58, 7.26], [6.45, 10.51, 8.36], [10.0, 5.53, 5.17], [8.22, 1.87, 6.89], [7.5, 10.41, 0.4], [4.16, 5.01, 5.8], [5.56, 3.04, 3.93], [2.71, 9.3, 3.27], [0.45, 2.09, 10.11], [7.1, 8.55, 3.09], [0.74, 8.4, 0.8], [4.46, 0.87, 9.37], [7.94, 9.49, 6.35], [8.4, 5.41, 0.41], [10.29, 0.9, 2.02], [5.43, 1.7, 0.99], [8.83, 6.86, 6.96], [3.96, 7.12, 10.25], [10.25, 0.74, 4.94], [3.41, 3.55, 10.05], [1.19, 3.28, 4.65], [1.02, 7.14, 9.15], [1.91, 4.65, 7.25], [8.07, 2.74, 1.42], [4.67, 7.74, 4.95], [8.07, 3.7, 9.27], [2.72, 9.09, 7.85], [4.99, 9.61, 1.39], [6.63, 8.0, 9.03]]}}, "density": {"method": "It's an input.", "g_per_cm3": 2.46}, "pressure": {"method": "The static pressure at that density, in r²SCAN+rVV10 by our DFT code.", "known_error": "It was within 1.5 GPa of VASP's in 19 films. It depends on the quench, and isn't a prediction of a deposited film's stress.", "gpa": -4.9}, "thermal_conductivity": {"method": "Calculated by the harmonic theory of Allen and Feldman, in r²SCAN+rVV10 without spin, by our plane-wave PAW DFT code. That relaxed the cell's atoms again at its volume, to 0.003 eV/Å, and found its force constants by perturbation theory, at 500 eV and the k-point (¼, ¼, ¼). They were interpolated to 4×4×4 wavevectors. The long-ranged forces of the Born charges are left out in this cell, where the filled and empty levels at that k-point, which may be a defect's, lie within 0.5 eV, and the levels there are smeared by 0.05 eV. A mode's diffusivity sums its couplings to the others by the heat flux, and we gave that sum's delta function a Gaussian's standard deviation of 1.7 meV, which is four spacings of the lower half of the modes. The modes have Bose–Einstein statistics, and the structure is frozen at every temperature. Anharmonicity, the long free paths of sound waves, any electrons' heat and a film's interfaces are left out.", "known_error": "It failed its check, and can read far too low. For 17 films of silicon nitride, silicon and carbon at room temperature, it gave a median 0.7 of the measured value, and 0.4 to 1.0 for eight in ten. It told them apart no better than one constant does. Hydrogenated silicon came out at a third of the measured value, and a bulk diamond-like carbon at under a tenth. Three carbon films read 0.8 to 1.5 at room temperature, and 0.4 to 0.9 at 100 K.", "cautions": ["Some of these results are doubtful; see the notes after them."], "at_300_k_w_per_m_k": 1.21, "along_x_y_and_z_at_300_k_w_per_m_k": [1.13, 1.11, 1.39], "by_temperature_w_per_m_k": {"100 K": 0.486, "150 K": 0.77, "200 K": 0.974, "250 K": 1.11, "300 K": 1.21, "400 K": 1.33, "500 K": 1.39, "600 K": 1.43}, "notes_on_the_results": {"cautions": ["In this cell, halving or doubling the Gaussian changes the value at 100 K by 20%."]}}, "run_times": ["r²SCAN+rVV10 relaxation, perturbation theory and Allen–Feldman sums in our DFT code (104 atoms): 500 s on 16 vCPUs (AMD EPYC)."]}